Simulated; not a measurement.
{"formula": "Ti2Ta4W3", "space_group": "P-3m1", "property": "relaxed structure and formation energy", "method": {"name": "r²SCAN", "program": "dft", "known_error": "On alloys and other crystals with few anions or none in our tests, it missed measured formation enthalpies by 0.05 eV per atom and volumes by 1.5% on average. Its competing phases and elements may have used any of our builds. Put on one zero, their energies agreed within 0.13 meV per atom in nine of ten, but about one magnetic run in fifty ended in another state."}, "notes": ["A learned potential took the relaxation's first steps, and DFT finished it. No distortion of lower symmetry was looked for, except any that an order of spins or orbitals brings, so the crystal may be unstable against one.", "The values with spin–orbit coupling rest on a further run, with no atom moved and the spins started along c. All the others leave it out.", "The hull is built from a list of measured and predicted phases of these elements, in the same method. Most of those were relaxed by a learned potential and then loosely by DFT, which in a few left the potential's cell as it was.", "In our tests the cohesive energies of 22 transition metals missed by 0.4 eV per atom on average, and a compound carries its elements' errors in proportion.", "The states at the Fermi level are averaged over about 0.1 eV.", "A label such as Ta1 counts that element's sites, in the structure's order.", "The formation energy is relative to ω-Ti (lower in r²SCAN than its usual form), bcc Ta and bcc W.", "Our list of phases has no other structure of this formula, so none was compared."], "caution": "Some of these results are doubtful; see the notes after them.", "structure": {"cell": {"a": 4.554, "c": 8.475}, "sites": [["Ti", "2d", "1/3", "2/3", 0.2291], ["Ta", "2c", 0, 0, 0.3323], ["Ta", "2d", "1/3", "2/3", 0.8891], ["W", "1a", 0, 0, 0], ["W", "2d", "1/3", "2/3", 0.5564]], "relaxed_in": "r²SCAN", "before_relaxation": {"source": "a calculated one from the Alexandria database", "space_group": "P-3m1", "cell": {"a": 4.597, "c": 8.395}, "sites": [["Ti", "2d", "1/3", "2/3", 0.2289], ["Ta", "2c", 0, 0, 0.3319], ["Ta", "2d", "1/3", "2/3", 0.8885], ["W", "1a", 0, 0, 0], ["W", "2d", "1/3", "2/3", 0.556]]}}, "values": {"formation_energy_eV_per_atom": -0.027, "energy_above_hull_meV_per_atom": 47, "cohesive_energy_eV_per_atom": 7.26, "band_gap_eV": 0.0, "states_at_fermi_level_per_eV_per_atom": 0.88, "unenhanced_sommerfeld_coefficient_mJ_per_K2_per_mol_of_atoms": 2.08, "density_g_per_cm3": 14.95, "volume_Å3_per_atom": 16.92, "magnetic_order": "antiferromagnetic", "kind_of_order_is_decided_in_this_method": true, "net_moment_μB_per_formula_unit": 0.0, "formation_energy_with_spin_orbit_eV_per_atom": -0.025, "band_gap_with_spin_orbit_eV": 0.0, "states_at_fermi_level_with_spin_orbit_per_eV_per_atom": 0.9, "dimensions_of_bonding": 3, "is_polar": false, "nearest_neighbours_Å": {"Ti–Ta": 2.77, "Ti–W": 2.77, "Ta–W": 2.79}, "neighbours": {"Ti": "7 Ta (3 at 2.77, 3 at 2.81 and 1 at 2.88 Å) and 7 W (1 at 2.77, 3 at 3.20 and 3 at 3.27 Å)", "Ta1": "3 Ti at 2.77 Å, 7 W (3 at 2.79, 1 at 2.82 and 3 at 3.24 Å) and 4 Ta (1 at 2.84 and 3 at 3.23 Å)", "Ta2": "4 W (3 at 2.79 and 1 at 2.82 Å), 4 Ti (3 at 2.81 and 1 at 2.88 Å) and 6 Ta at 3.23 Å", "W1": "8 Ta (6 at 2.79 and 2 at 2.82 Å) and 6 Ti at 3.27 Å", "W2": "4 Ti (1 at 2.77 and 3 at 3.20 Å), 7 Ta (3 at 2.79, 1 at 2.82 and 3 at 3.24 Å) and 3 W at 2.80 Å"}, "lowest_mixture_of_other_formulas": [{"formula": "TaW", "space_group": "Imma", "share_of_atoms": 0.444, "formation_energy_eV_per_atom": -0.107, "structure_is_from": "OQMD"}, {"formula": "Ta2W", "space_group": "I4/mmm", "share_of_atoms": 0.333, "formation_energy_eV_per_atom": -0.079, "structure_is_from": "Alexandria"}, {"formula": "Ti", "share_of_atoms": 0.222}], "energy_above_that_mixture_meV_per_atom": 47}, "notes_on_the_results": {"notes": ["DFT often gives a metal weak moments that the real one lacks, so this one's may not be real."]}, "run_times": {"relaxation_and_ground_state": ["The learned potential PET-MAD, first guess at the structure, which DFT may not use (9 atoms): 13 s on 4 vCPUs (AMD EPYC).", "r²SCAN single point, 5 runs (9 atoms): from 9 s (243 k-points, light settings) to 18 s (243 k-points, spin-polarised, light settings) on 4 vCPUs (AMD EPYC), summing to 72 s.", "r²SCAN single point, 6 runs (spin-polarised): from 10 s to 34 s (both of those: 18 atoms, 144 k-points, light settings) on 16 vCPUs (AMD EPYC), summing to 2.0 min.", "r²SCAN relaxation, 4 runs (9 atoms, spin-polarised): from 19 s (320 k-points, 6 steps) to 27 s (726 k-points, 5 steps) on 16 vCPUs (AMD EPYC), summing to 89 s.", "r²SCAN single point, 2 runs (18 atoms, 144 k-points, spin-polarised, light settings): 60 to 65 s each on 16 vCPUs (AMD EPYC).", "r²SCAN single point with band energies (9 atoms, 726 k-points, bands at 208 k-points, spin-polarised): 30 s on 16 vCPUs (AMD EPYC).", "r²SCAN single point with density of states (9 atoms, 196 k-points, 1,568-point k-mesh for the density of states, spin-polarised): 19 s on 16 vCPUs (AMD EPYC).", "r²SCAN+SOC single point with density of states (9 atoms, 196 k-points, 1,568-point k-mesh for the density of states): 48 s on 16 vCPUs (AMD EPYC).", "Together these used 2.0 vCPU-hours."]}}